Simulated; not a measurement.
{"formula": "Na2MgTe2", "space_group": "Ibam", "property": "spin–orbit splittings at the band edges", "method": {"name": "r²SCAN with spin–orbit coupling", "program": "dft", "known_error": "In our tests on 11 semiconductors with no atom heavier than tellurium, r²SCAN's split-off energies were typically 5% under the measured ones (in Carrier and Wei, arXiv:cond-mat/0403409), while its gaps are usually too narrow, and its spin splittings have had only one test against measurement (Sakano et al., arXiv:1205.3005)."}, "notes": ["The bands, and so the gap, were made self-consistent with spin–orbit coupling, with no atom moved.", "The crystal has an inversion, which with time reversal keeps every level twofold, so no band's spins are split.", "The remaining notes are on the crystal's structure and ground state.", "The gap in r²SCAN+rVV10 is typically 20 to 30% too narrow, by our tests.", "With spin–orbit coupling a gap in r²SCAN+rVV10 is usually too narrow, so it needn't be nearer the real one than the gap without."], "values": {"r²SCAN_gap_without_the_coupling_eV": 2.83, "r²SCAN_gap_with_the_coupling_eV": 2.64, "valence_top_at": "Γ", "conduction_bottom_at": "Γ", "valence_spin_splitting_meV": 0, "valence_spin_splitting_coefficient_α_eV_Å": 0, "conduction_spin_splitting_meV": 0, "conduction_spin_splitting_coefficient_α_eV_Å": 0}, "structure": {"cell": {"a": 7.452, "b": 12.379, "c": 6.63}, "sites": [["Na", "8j", 0.1456, 0.3646, 0], ["Mg", "4a", 0, 0, 0.25], ["Te", "8j", 0.227, 0.1186, 0]], "relaxed_in": "r²SCAN+rVV10", "starting_structure": "a calculated one, made by putting other elements into a structure from the Materials Project or the Crystallography Open Database and relaxing it with the learned potential PET-OMat"}, "ground_state": {"method": "r²SCAN+rVV10", "program": "dft", "energy_above_hull_meV_per_atom": 15, "magnetic_order": "none"}, "notes_on_the_results": {"notes": ["Without the coupling, neither edge is a threefold level that lies clear of the other bands, so no split-off energy is given."]}, "run_times": {"this_property": ["r²SCAN single point, 2 runs (10 atoms): 7 s (32 k-points) and 15 s (135 k-points) on 4 vCPUs (Intel Xeon).", "r²SCAN single point with band energies, 3 runs (10 atoms, 32 k-points): from 16 s (bands at 12 k-points) to 29 s (bands at 65 k-points) on 4 vCPUs (Intel Xeon), summing to 65 s.", "r²SCAN+SOC single point with band energies (10 atoms, 32 k-points, with a search for the band edges over many further k-points): 12 s on 16 vCPUs (Intel Xeon).", "Together these used 9.0 vCPU-minutes."]}}